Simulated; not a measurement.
{"formula": "C17H13NO2", "space_group": "P2_1", "property": "refractive index and optical absorption", "method": {"name": "r²SCAN+rVV10 by independent particles, moved to HSE06's gap, without excitons, local fields, phonons or spin–orbit coupling", "program": "dft", "known_error": "In our tests on three crystals of molecules or rare-gas atoms the refractive index was 6 to 9% too high, partly because their relaxed cells are denser than the measured ones."}, "notes": ["Local fields, which are strong in a molecule or a molecular ion, would lower the index most along its bonds, and can halve the birefringence, though they hardly changed a carbonate's.", "The onsets rest on HSE06's gap, which is too narrow in such crystals, and leave out excitons, which lower a real edge and so take back much of that error, or reverse it. In our two tests, that gap lay 0.3 and 0.4 eV above the measured edge of absorption.", "The remaining notes are on the crystal's structure and ground state.", "In a crystal of molecules, the gap in r²SCAN+rVV10 was typically 35 to 45% narrower than by G₀W₀ in our tests."], "caution": "The crystal's structure or ground state is in some doubt; see the notes after the results.", "values": {"refractive_index_at_long_wavelengths": 1.94, "electronic_permittivity": 3.76, "refractive_index_at_589_nm": 2.06, "refractive_index_at_589_nm_by_polarisation": {"at 37° from a": 1.76, "along b": 2.14, "at 49° from c": 2.26}, "birefringence_at_long_wavelengths": 0.406, "birefringence_at_589_nm": 0.504, "abbe_number": 6.8, "onset_of_direct_absorption_at_1_per_μm_eV": 2.79, "onset_above_band_gap_eV": 0.03, "onset_of_direct_absorption_at_10_per_μm_eV": 2.88, "direct_absorption_at_589_nm_per_μm": 0, "efficiency_of_an_ideal_solar_cell_0.5_μm_thick_by_direct_absorption_percent": 6.8}, "structure": {"cell": {"a": 5.09, "b": 13.857, "c": 8.37, "beta": 101.45}, "sites": [["C", "2a", -0.0072, 0, 0.3035], ["C", "2a", -0.0666, 0.0559, 0.7521], ["C", "2a", 0.0611, 0.3389, 0.9264], ["C", "2a", 0.115, 0.6615, 0.6502], ["C", "2a", 0.1581, 0.8421, 0.2188], ["C", "2a", 0.1779, 0.9172, 0.3336], ["C", "2a", 0.2347, 0.4935, 0.8337], ["C", "2a", 0.2634, 0.4167, 0.9455], ["C", "2a", 0.3495, 0.7683, 0.2415], ["C", "2a", 0.4071, 0.6407, 0.7221], ["C", "2a", 0.4315, 0.5655, 0.852], ["C", "2a", 0.3243, 0.9856, 0.9077], ["C", "2a", 0.3845, 0.9148, 0.4714], ["C", "2a", 0.3507, 0.0622, 0.0188], ["C", "2a", 0.4835, 0.4127, 0.0736], ["C", "2a", 0.4307, 0.3402, 0.5056], ["C", "2a", 0.4477, 0.2666, 0.6215], ["H", "2a", 0.0237, 0.7028, 0.7374], ["H", "2a", 0.1719, 0.5636, 0.1469], ["H", "2a", 0.2072, 0.5392, 0.36], ["H", "2a", 0.0378, 0.1231, 0.7364], ["H", "2a", 0.0999, 0.7065, 0.5414], ["H", "2a", 0.2025, 0.1191, 0.008], ["H", "2a", 0.2713, 0.3394, 0.3979], ["H", "2a", 0.3049, 0.2076, 0.6027], ["H", "2a", 0.3357, 0.7133, 0.1481], ["H", "2a", 0.3929, 0.9722, 0.5597], ["H", "2a", 0.5144, 0.7061, 0.7696], ["H", "2a", 0.5064, 0.353, 0.1588], ["H", "2a", 0.5086, 0.6135, 0.6268], ["O", "2a", 0.0779, 0.2726, 1.0257], ["O", "2a", 0.1167, 0.9771, 0.7799], ["N", "2a", 0.0496, 0.0759, 0.3927]], "relaxed_in": "r²SCAN+rVV10", "starting_structure": "a measured one from the Crystallography Open Database"}, "ground_state": {"method": "r²SCAN+rVV10", "program": "dft", "energy_above_hull_meV_per_atom": 200, "magnetic_order": "none"}, "notes_on_the_results": {"notes": ["Every transition is moved up by 0.74 eV, which makes the least direct gap 2.79 eV, as in HSE06. The band gap in HSE06 is 2.76 eV, and without phonons nothing is absorbed between the two.", "The transition across r²SCAN+rVV10's least direct gap, at Γ, is weak: its Kane energy 2|p|²/m is 0.30 eV, as a mean over polarisations. That is summed over the 2 transitions within about 0.03 eV of the lowest. The first transition at that point whose mean Kane energy is 1 eV or more lies 1.13 eV higher. But absorption is strong just above that gap, so the transition across the least direct gap doesn't describe the edge.", "Some polarisation reaches 1 per μm at 2.79 eV, and at 3.00 eV all of them do, a spread of 0.21 eV. The first polarisation lies along b and the last at 21° from a, 90° apart.", "Up to 10 eV, the mean ε₂, smoothed by 0.1 eV, has 5 peaks, of which the lowest in energy and the most prominent are 1.8 at 3.0 eV, 6.2 at 4.2 eV, 4.9 at 5.1 eV and 2.8 at 6.3 eV.", "Sunlight (AM1.5G) offers 3.4 mA/cm² above the band gap of 2.76 eV, of which a film 500 nm thick on a mirror, with no reflection at its front, absorbs 3.0. With only the radiative loss of a perfect absorber with that gap, a film's efficiency would be 6.8%.", "The remaining notes are on the crystal's structure and ground state.", "The crystal's relaxation moved far from the starting structure.", "Its volume ends 8% smaller and its cell's c ends 7% shorter than in the measured structure from which it began. The calculation leaves out thermal and zero-point expansion."]}, "run_times": {"this_property": ["HSE06 single point with band energies (66 atoms, 20 k-points, bands at 7 k-points): 70 s on 32 vCPUs (Intel Xeon).", "r²SCAN+rVV10 single point with independent-particle optics (66 atoms, 30 k-points, 246 bands, k·p interpolation between the k-points): 86 s on 16 vCPUs (Intel Xeon).", "r²SCAN+rVV10 single point with independent-particle optics (66 atoms, 30 k-points, 1 k-point for the optics, 83 empty bands): 74 s on 16 vCPUs (Intel Xeon).", "Together these used 80 vCPU-minutes."]}}